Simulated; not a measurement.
{"formula": "YSc2HfRh4", "space_group": "R-3m", "property": "electric field gradients and quadrupole couplings", "method": {"name": "r²SCAN", "program": "dft", "known_error": "In our tests on 74 crystals, 83 quadrupole couplings of various elements lay typically 10% from the measured ones, and within 25% four times in five, though small ones can be far off."}, "notes": ["The gradients are for atoms at rest. Vzz is the tensor's principal value of largest size. A coupling is the size of eQVzz/h, for the isotope's tabulated quadrupole moment Q (Stone, IAEA, INDC(NDS)-0833, 2021). A site's number counts its element's sites in the structure's order.", "Spin–orbit coupling is left out, which can move the gradients at and beside Hf. In our tests it moved some heavy elements' by next to nothing, and Bi's in Bi₂Se₃ by over half."], "caution": "Some of these results are doubtful; see the notes after them.", "values": {"sites": {"Y": {"Vzz_1e21_V_per_m2": 0.62, "asymmetry": 0.0}, "Sc": {"Vzz_1e21_V_per_m2": 0.23, "asymmetry": 0.0, "Vzz_axis": "along c (towards a neighbouring Rh)", "isotope": "45Sc", "quadrupole_coupling_size_MHz": 1.21, "highest_NQR_line_MHz": 0.26}, "Hf": {"Vzz_1e21_V_per_m2": -2.75, "asymmetry": 0.0, "isotope": "177Hf", "quadrupole_coupling_size_MHz": 224, "highest_NQR_line_MHz": 48.1}, "Rh1": {"Vzz_1e21_V_per_m2": 1.37, "asymmetry": 0.0}, "Rh2": {"Vzz_1e21_V_per_m2": -1.2, "asymmetry": 0.0}}}, "structure": {"cell": {"a": 4.621, "c": 22.885}, "sites": [["Y", "3a", 0, 0, 0], ["Sc", "6c", 0, 0, 0.2486], ["Hf", "3b", 0, 0, 0.5], ["Rh", "6c", 0, 0, 0.1294], ["Rh", "6c", 0, 0, 0.3811]], "relaxed_in": "r²SCAN", "starting_structure": "a calculated one from the Alexandria database"}, "ground_state": {"method": "r²SCAN", "program": "dft", "energy_above_hull_meV_per_atom": 19, "magnetic_order": "none"}, "notes_on_the_results": {"notes": ["At Y, Hf, Rh1 and Rh2, a coarser mesh of k-points may change the gradient by up to a quarter, or by 0.04 × 10²¹ V/m² where it is small."]}, "run_times": {"this_property": ["r²SCAN single point with electric field gradients (8 atoms, 2,916 k-points): 17 s on 16 vCPUs (AMD EPYC).", "r²SCAN single point with electric field gradients (8 atoms, 1,372 k-points): 33 s on 4 vCPUs (AMD EPYC).", "Together these used 6.7 vCPU-minutes."]}}